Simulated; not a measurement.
{"material": "amorphous P₀.₈Y₀.₂O₂.₃ on GaN", "family": "amorphous insulators on GaN and silicon carbide", "design": {"channel": "GaN", "host": "P", "guest": "Y", "share": 0.2, "nitrogen": 0}, "what": "one periodic stack of amorphous P₀.₈Y₀.₂O₂.₃ and GaN(0001), with two interfaces", "formula": "Ga120Y7H18N120O87P27", "method": "Quenched from the melt with the learned potential PET-MAD, and partly relaxed in r²SCAN with the channel's inner planes held. The barriers use this stack's line-up, HSE06 edges for the channel, and dielectric-dependent PBE0 edges for the vibrating glass. The channel is two mirrored halves, whose backs are capped with hydrogen and face each other across a gap.", "check_against_measurements": {"summary": "Barriers for holes were compared with 18 photoemission values from three groups, mostly of simple oxides on GaN. A change of insulator within one group's values was 0.63 eV off, against 1.03 eV for predicting no change, but among the metal oxides alone it was hardly better than predicting no change. Barriers for electrons failed the same check (1.6 eV off, no better than no change), and oxynitrides, the interface's own dipole and the other properties are unchecked.", "properties": {"barrier for holes": {"bar": "missed, with an error in a change of 0.63 eV, where 0.5 was allowed and predicting no change gives 1.03", "least_change_taken_as_resolved": "0.65 eV"}}, "failed": {"barrier for electrons": "an error in a change of 1.63 eV, against a bar of 0.50 and 1.60 for predicting no change"}}, "known_limit": "Against 12 measured cases on GaN and SiC, ten of this method's conduction edges were within about 0.8 eV, as often high as low. MgO's was about 3 eV too low, and that of an oxide of Al and Ti 1.5 eV too high. So a change in the barrier for electrons between insulators was no better than predicting none.", "caveats": ["By our own rule, a cell is partly crystallised if its cations' strongest Bragg peak is over half a perfect crystal's. Glassy ones have 0.15 to 0.4 of it, and some lie between.", "The hybrid's gaps of these glasses can miss those of real films by about 2 eV either way. Silica's is 9.9 eV against a measured 8.9 (Afanas'ev and Stesmans, 2000), and MgO's barriers on GaN are 2.3 eV for holes and 0.1 for electrons, against a measured 1.2 and 2.8 (Supardan and colleagues, 2019)."], "quench_ps": 13.8, "partly_crystallised": false, "strongest_bragg_peak_of_the_cations": 0.214, "barriers_ev": {"electrons": 4.197, "holes": 1.923}, "r2scan_gap_at_one_k_point_ev": 0.113, "largest_force_left_ev_angstrom": 0.145, "structure_from_learned_potential": {"lattice_angstrom": [[9.567, 5.524, 0.0], [-9.567, 5.524, 0.0], [0.0, 0.0, 48.615]], "sites_fractional": [["Ga", 0.9985, 0.4945, 0.5773], ["Ga", 0.1674, 0.8317, 0.5753], ["Ga", 0.0033, 0.9965, 0.5764], ["Ga", 0.1655, 0.3356, 0.577], ["Ga", 0.334, 0.6705, 0.5752], ["Ga", 0.3342, 0.1659, 0.5778], ["Ga", 0.5015, 0.5012, 0.576], ["Ga", 0.6658, 0.8315, 0.5708], ["Ga", 0.4991, 0.9978, 0.5772], ["Ga", 0.6625, 0.3316, 0.5789], ["Ga", 0.8293, 0.6646, 0.5753], ["Ga", 0.8357, 0.1595, 0.5768], ["N", 0.1617, 0.663, 0.5635], ["N", 0.3335, 0.0, 0.5637], ["N", 0.1677, 0.169, 0.5649], ["N", 0.3335, 0.502, 0.5645], ["N", 0.4985, 0.835, 0.562], ["N", 0.4948, 0.3318, 0.5637], ["N", 0.6648, 0.662, 0.5608], ["N", 0.8384, 0.9972, 0.5625], ["N", 0.6686, 0.164, 0.5657], ["N", 0.8327, 0.4972, 0.5652], ["N", 0.9998, 0.8281, 0.5632], ["N", 0.9973, 0.3291, 0.5636], ["Ga", 0.1653, 0.6659, 0.5233], ["Ga", 0.3337, 0.0006, 0.5235], ["Ga", 0.1674, 0.1674, 0.5241], ["Ga", 0.3338, 0.5002, 0.5237], ["Ga", 0.4989, 0.8339, 0.5225], ["Ga", 0.4992, 0.333, 0.5238], ["Ga", 0.6663, 0.665, 0.522], ["Ga", 0.8352, 0.0008, 0.5227], ["Ga", 0.6671, 0.1665, 0.5245], ["Ga", 0.8331, 0.4991, 0.5243], ["Ga", 0.9997, 0.8325, 0.5232], ["Ga", 0.9997, 0.3328, 0.5236], ["N", 0.0, 0.5, 0.5105], ["N", 0.1667, 0.8333, 0.5105], ["N", 0.0, 0.0, 0.5105], ["N", 0.1667, 0.3333, 0.5105], ["N", 0.3333, 0.6667, 0.5105], ["N", 0.3333, 0.1667, 0.5105], ["N", 0.5, 0.5, 0.5105], ["N", 0.6667, 0.8333, 0.5105], ["N", 0.5, 0.0, 0.5105], ["N", 0.6667, 0.3333, 0.5105], ["N", 0.8333, 0.6667, 0.5105], ["N", 0.8333, 0.1667, 0.5105], ["Ga", 0.0, 0.5, 0.4703], ["Ga", 0.1667, 0.8333, 0.4703], ["Ga", 0.0, 0.0, 0.4703], ["Ga", 0.1667, 0.3333, 0.4703], ["Ga", 0.3333, 0.6667, 0.4703], ["Ga", 0.3333, 0.1667, 0.4703], ["Ga", 0.5, 0.5, 0.4703], ["Ga", 0.6667, 0.8333, 0.4703], ["Ga", 0.5, 0.0, 0.4703], ["Ga", 0.6667, 0.3333, 0.4703], ["Ga", 0.8333, 0.6667, 0.4703], ["Ga", 0.8333, 0.1667, 0.4703], ["N", 0.1667, 0.6667, 0.4571], ["N", 0.3333, 1.0, 0.4571], ["N", 0.1667, 0.1667, 0.4571], ["N", 0.3333, 0.5, 0.4571], ["N", 0.5, 0.8333, 0.4571], ["N", 0.5, 0.3333, 0.4571], ["N", 0.6667, 0.6667, 0.4571], ["N", 0.8333, 1.0, 0.4571], ["N", 0.6667, 0.1667, 0.4571], ["N", 0.8333, 0.5, 0.4571], ["N", 0.0, 0.8333, 0.4571], ["N", 1.0, 0.3333, 0.4571], ["Ga", 0.1667, 0.6667, 0.4169], ["Ga", 0.3333, 1.0, 0.4169], ["Ga", 0.1667, 0.1667, 0.4169], ["Ga", 0.3333, 0.5, 0.4169], ["Ga", 0.5, 0.8333, 0.4169], ["Ga", 0.5, 0.3333, 0.4169], ["Ga", 0.6667, 0.6667, 0.4169], ["Ga", 0.8333, 1.0, 0.4169], ["Ga", 0.6667, 0.1667, 0.4169], ["Ga", 0.8333, 0.5, 0.4169], ["Ga", 0.0, 0.8333, 0.4169], ["Ga", 1.0, 0.3333, 0.4169], ["N", 0.0, 0.5, 0.4037], ["N", 0.1667, 0.8333, 0.4037], ["N", 0.0, 0.0, 0.4037], ["N", 0.1667, 0.3333, 0.4037], ["N", 0.3333, 0.6667, 0.4037], ["N", 0.3333, 0.1667, 0.4037], ["N", 0.5, 0.5, 0.4037], ["N", 0.6667, 0.8333, 0.4037], ["N", 0.5, 0.0, 0.4037], ["N", 0.6667, 0.3333, 0.4037], ["N", 0.8333, 0.6667, 0.4037], ["N", 0.8333, 0.1667, 0.4037], ["Ga", 0.0, 0.5, 0.3634], ["Ga", 0.1667, 0.8333, 0.3634], ["Ga", 0.0, 0.0, 0.3634], ["Ga", 0.1667, 0.3333, 0.3634], ["Ga", 0.3333, 0.6667, 0.3634], ["Ga", 0.3333, 0.1667, 0.3634], ["Ga", 0.5, 0.5, 0.3634], ["Ga", 0.6667, 0.8333, 0.3634], ["Ga", 0.5, 0.0, 0.3634], ["Ga", 0.6667, 0.3333, 0.3634], ["Ga", 0.8333, 0.6667, 0.3634], ["Ga", 0.8333, 0.1667, 0.3634], ["N", 0.1667, 0.6667, 0.3503], ["N", 0.3333, 1.0, 0.3503], ["N", 0.1667, 0.1667, 0.3503], ["N", 0.3333, 0.5, 0.3503], ["N", 0.5, 0.8333, 0.3503], ["N", 0.5, 0.3333, 0.3503], ["N", 0.6667, 0.6667, 0.3503], ["N", 0.8333, 1.0, 0.3503], ["N", 0.6667, 0.1667, 0.3503], ["N", 0.8333, 0.5, 0.3503], ["N", 0.0, 0.8333, 0.3503], ["N", 1.0, 0.3333, 0.3503], ["H", 0.3333, 1.0, 0.3293], ["H", 0.1667, 0.1667, 0.3293], ["H", 0.3333, 0.5, 0.3293], ["H", 0.5, 0.8333, 0.3293], ["H", 0.6667, 0.6667, 0.3293], ["H", 0.6667, 0.1667, 0.3293], ["H", 0.8333, 0.5, 0.3293], ["H", 0.0, 0.8333, 0.3293], ["H", 1.0, 0.3333, 0.3293], ["Ga", 0.9998, 0.4995, 0.0007], ["Ga", 0.1713, 0.8376, 0.9993], ["Ga", 0.0015, 0.0022, 0.9998], ["Ga", 0.1662, 0.3314, 0.0015], ["Ga", 0.3361, 0.6645, 0.9988], ["Ga", 0.333, 0.1655, 0.0015], ["Ga", 0.4989, 0.5006, 0.9996], ["Ga", 0.6692, 0.8358, 0.9991], ["Ga", 0.4988, 0.9997, 0.9998], ["Ga", 0.6687, 0.3338, 0.0001], ["Ga", 0.8337, 0.6645, 0.9995], ["Ga", 0.8375, 0.1664, 0.9988], ["N", 0.1694, 0.6679, 0.0116], ["N", 0.3349, 0.0, 0.0148], ["N", 0.1681, 0.1658, 0.0144], ["N", 0.3325, 0.4985, 0.0136], ["N", 0.5002, 0.8332, 0.0124], ["N", 0.5022, 0.3352, 0.0125], ["N", 0.6682, 0.6674, 0.0122], ["N", 0.8338, 0.9998, 0.0136], ["N", 0.6693, 0.1661, 0.0118], ["N", 0.8337, 0.5002, 0.0143], ["N", 0.0005, 0.833, 0.0117], ["N", 0.9998, 0.3345, 0.0138], ["Ga", 0.1676, 0.6672, 0.0526], ["Ga", 0.3336, 0.9998, 0.0539], ["Ga", 0.1668, 0.1663, 0.0538], ["Ga", 0.3332, 0.4999, 0.0534], ["Ga", 0.5001, 0.8334, 0.0527], ["Ga", 0.5005, 0.3339, 0.0531], ["Ga", 0.6672, 0.6672, 0.0528], ["Ga", 0.8333, 0.0, 0.0531], ["Ga", 0.6674, 0.1664, 0.0527], ["Ga", 0.8334, 0.5002, 0.0537], ["Ga", 0.0003, 0.8335, 0.0526], ["Ga", 0.9996, 0.3332, 0.0535], ["N", 0.0, 0.5, 0.0666], ["N", 0.1667, 0.8333, 0.0666], ["N", 0.0, 0.0, 0.0666], ["N", 0.1667, 0.3333, 0.0666], ["N", 0.3333, 0.6667, 0.0666], ["N", 0.3333, 0.1667, 0.0666], ["N", 0.5, 0.5, 0.0666], ["N", 0.6667, 0.8333, 0.0666], ["N", 0.5, 0.0, 0.0666], ["N", 0.6667, 0.3333, 0.0666], ["N", 0.8333, 0.6667, 0.0666], ["N", 0.8333, 0.1667, 0.0666], ["Ga", 0.0, 0.5, 0.1068], ["Ga", 0.1667, 0.8333, 0.1068], ["Ga", 0.0, 0.0, 0.1068], ["Ga", 0.1667, 0.3333, 0.1068], ["Ga", 0.3333, 0.6667, 0.1068], ["Ga", 0.3333, 0.1667, 0.1068], ["Ga", 0.5, 0.5, 0.1068], ["Ga", 0.6667, 0.8333, 0.1068], ["Ga", 0.5, 0.0, 0.1068], ["Ga", 0.6667, 0.3333, 0.1068], ["Ga", 0.8333, 0.6667, 0.1068], ["Ga", 0.8333, 0.1667, 0.1068], ["N", 0.1667, 0.6667, 0.12], ["N", 0.3333, 1.0, 0.12], ["N", 0.1667, 0.1667, 0.12], ["N", 0.3333, 0.5, 0.12], ["N", 0.5, 0.8333, 0.12], ["N", 0.5, 0.3333, 0.12], ["N", 0.6667, 0.6667, 0.12], ["N", 0.8333, 1.0, 0.12], ["N", 0.6667, 0.1667, 0.12], ["N", 0.8333, 0.5, 0.12], ["N", 0.0, 0.8333, 0.12], ["N", 1.0, 0.3333, 0.12], ["Ga", 0.1667, 0.6667, 0.1603], ["Ga", 0.3333, 1.0, 0.1603], ["Ga", 0.1667, 0.1667, 0.1603], ["Ga", 0.3333, 0.5, 0.1603], ["Ga", 0.5, 0.8333, 0.1603], ["Ga", 0.5, 0.3333, 0.1603], ["Ga", 0.6667, 0.6667, 0.1603], ["Ga", 0.8333, 1.0, 0.1603], ["Ga", 0.6667, 0.1667, 0.1603], ["Ga", 0.8333, 0.5, 0.1603], ["Ga", 0.0, 0.8333, 0.1603], ["Ga", 1.0, 0.3333, 0.1603], ["N", 0.0, 0.5, 0.1734], ["N", 0.1667, 0.8333, 0.1734], ["N", 0.0, 0.0, 0.1734], ["N", 0.1667, 0.3333, 0.1734], ["N", 0.3333, 0.6667, 0.1734], ["N", 0.3333, 0.1667, 0.1734], ["N", 0.5, 0.5, 0.1734], ["N", 0.6667, 0.8333, 0.1734], ["N", 0.5, 0.0, 0.1734], ["N", 0.6667, 0.3333, 0.1734], ["N", 0.8333, 0.6667, 0.1734], ["N", 0.8333, 0.1667, 0.1734], ["Ga", 0.0, 0.5, 0.2137], ["Ga", 0.1667, 0.8333, 0.2137], ["Ga", 0.0, 0.0, 0.2137], ["Ga", 0.1667, 0.3333, 0.2137], ["Ga", 0.3333, 0.6667, 0.2137], ["Ga", 0.3333, 0.1667, 0.2137], ["Ga", 0.5, 0.5, 0.2137], ["Ga", 0.6667, 0.8333, 0.2137], ["Ga", 0.5, 0.0, 0.2137], ["Ga", 0.6667, 0.3333, 0.2137], ["Ga", 0.8333, 0.6667, 0.2137], ["Ga", 0.8333, 0.1667, 0.2137], ["N", 0.1667, 0.6667, 0.2269], ["N", 0.3333, 1.0, 0.2269], ["N", 0.1667, 0.1667, 0.2269], ["N", 0.3333, 0.5, 0.2269], ["N", 0.5, 0.8333, 0.2269], ["N", 0.5, 0.3333, 0.2269], ["N", 0.6667, 0.6667, 0.2269], ["N", 0.8333, 1.0, 0.2269], ["N", 0.6667, 0.1667, 0.2269], ["N", 0.8333, 0.5, 0.2269], ["N", 0.0, 0.8333, 0.2269], ["N", 1.0, 0.3333, 0.2269], ["H", 0.3333, 1.0, 0.2478], ["H", 0.1667, 0.1667, 0.2478], ["H", 0.3333, 0.5, 0.2478], ["H", 0.5, 0.8333, 0.2478], ["H", 0.6667, 0.6667, 0.2478], ["H", 0.6667, 0.1667, 0.2478], ["H", 0.8333, 0.5, 0.2478], ["H", 0.0, 0.8333, 0.2478], ["H", 1.0, 0.3333, 0.2478], ["O", 0.7269, 0.0951, 0.6517], ["O", 0.7719, 0.6547, 0.774], ["O", 0.7274, 0.1597, 0.7529], ["P", 0.6647, 0.6915, 0.621], ["O", 0.7039, 0.3631, 0.9622], ["O", 0.0345, 0.4575, 0.8356], ["O", 0.1821, 0.1334, 0.7951], ["P", 0.6742, 0.8393, 0.9306], ["O", 0.0102, 0.4704, 0.6151], ["P", 0.8794, 0.1284, 0.6437], ["O", 0.3093, 0.1273, 0.6165], ["O", 0.2066, 0.8777, 0.9621], ["P", 0.4163, 0.5754, 0.9439], ["P", 0.2851, 0.2913, 0.6966], ["O", 0.876, 0.17, 0.9616], ["O", 0.2586, 0.4093, 0.7022], ["O", 0.3486, 0.0274, 0.9215], ["P", 0.8648, 0.3886, 0.9013], ["O", 0.9014, 0.8722, 0.7431], ["P", 0.2578, 0.7082, 0.8702], ["O", 0.6173, 0.3237, 0.6135], ["O", 0.2968, 0.8025, 0.8415], ["O", 0.8861, 0.3623, 0.7243], ["P", 0.2456, 0.6757, 0.7522], ["O", 0.985, 0.2359, 0.8608], ["P", 0.9202, 0.775, 0.7613], ["O", 0.4989, 0.2306, 0.8804], ["O", 0.0119, 0.4214, 0.9041], ["O", 0.9216, 0.0409, 0.6594], ["O", 0.4726, 0.0148, 0.9624], ["O", 0.1661, 0.6813, 0.721], ["Y", 0.5347, 0.0448, 0.901], ["O", 0.6525, 0.8108, 0.6078], ["P", 0.3902, 0.9683, 0.8396], ["O", 0.3367, 0.2915, 0.6677], ["O", 0.2647, 0.2308, 0.8726], ["O", 0.3934, 0.0013, 0.8095], ["O", 0.5337, 0.5484, 0.6142], ["O", 0.4296, 0.325, 0.7148], ["O", 0.5191, 0.1157, 0.667], ["O", 0.7967, 0.6881, 0.6121], ["O", 0.8392, 0.4928, 0.9204], ["O", 0.7935, 0.8332, 0.9192], ["O", 0.6702, 0.8577, 0.9623], ["O", 0.4286, 0.2754, 0.8331], ["O", 0.916, 0.5959, 0.8282], ["Y", 0.9459, 0.3481, 0.7703], ["P", 0.4701, 0.4199, 0.8204], ["O", 0.8771, 0.1169, 0.6122], ["O", 0.6088, 0.4478, 0.8032], ["O", 0.6761, 0.7357, 0.6509], ["Y", 0.3107, 0.6222, 0.6923], ["O", 0.1669, 0.3657, 0.6146], ["P", 0.7436, 0.2363, 0.7268], ["O", 0.5324, 0.6882, 0.9253], ["O", 0.1684, 0.1531, 0.7064], ["O", 0.0514, 0.9675, 0.6117], ["O", 0.164, 0.9106, 0.7297], ["O", 0.3521, 0.6508, 0.7381], ["O", 0.0903, 0.6579, 0.8684], ["O", 0.9701, 0.4993, 0.9628], ["P", 0.6727, 0.1751, 0.6712], ["P", 0.0107, 0.1695, 0.952], ["O", 0.3349, 0.1438, 0.9641], ["O", 0.3315, 0.8118, 0.8921], ["P", 0.3739, 0.1973, 0.8641], ["O", 0.5172, 0.6585, 0.6894], ["O", 0.7788, 0.7723, 0.6958], ["O", 0.3489, 0.6431, 0.9614], ["O", 0.3421, 0.8133, 0.6583], ["P", 0.0051, 0.3001, 0.8335], ["O", 0.9773, 0.2878, 0.6505], ["Y", 0.2505, 0.985, 0.7772], ["O", 0.0068, 0.0358, 0.9628], ["O", 0.025, 0.8328, 0.7838], ["O", 0.2067, 0.862, 0.6173], ["O", 0.6363, 0.9398, 0.9167], ["O", 0.4687, 0.9638, 0.615], ["O", 0.1595, 0.9853, 0.6583], ["O", 0.4835, 0.5106, 0.9622], ["O", 0.5251, 0.0194, 0.8542], ["P", 0.97, 0.5454, 0.85], ["O", 0.4215, 0.1785, 0.756], ["O", 0.1531, 0.3218, 0.8221], ["O", 0.7925, 0.4327, 0.7755], ["O", 0.0224, 0.7516, 0.6921], ["O", 0.2944, 0.816, 0.7646], ["P", 0.3447, 0.8355, 0.6283], ["O", 0.4955, 0.539, 0.8367], ["P", 0.1968, 0.275, 0.7945], ["Y", 0.9982, 0.9449, 0.6949], ["O", 0.3158, 0.4716, 0.9236], ["O", 0.1268, 0.5557, 0.7669], ["O", 0.7082, 0.1358, 0.7007], ["O", 0.7453, 0.2447, 0.9032], ["O", 0.6232, 0.2795, 0.7219], ["O", 0.1388, 0.3012, 0.9645], ["P", 0.1801, 0.9956, 0.6284], ["O", 0.8341, 0.6288, 0.9615], ["O", 0.1285, 0.3034, 0.7707], ["O", 0.7501, 0.3288, 0.6662], ["O", 0.6403, 0.525, 0.6756], ["O", 0.3121, 0.7053, 0.6115], ["P", 0.5075, 0.296, 0.7375], ["O", 0.9028, 0.2358, 0.8103], ["O", 0.8534, 0.4452, 0.8708], ["O", 0.3032, 0.037, 0.8533], ["O", 0.5924, 0.443, 0.7523], ["O", 0.9572, 0.6773, 0.742], ["O", 0.2661, 0.5786, 0.8673], ["P", 0.3368, 0.0147, 0.9522], ["Y", 0.5437, 0.3265, 0.6524], ["P", 0.0808, 0.7601, 0.7201], ["O", 0.3635, 0.3859, 0.795], ["P", 0.0914, 0.4204, 0.6334], ["O", 0.0269, 0.1791, 0.9213], ["Y", 0.163, 0.3474, 0.8939], ["P", 0.6518, 0.6645, 0.6813], ["O", 0.1812, 0.5204, 0.6547], ["P", 0.8368, 0.497, 0.953], ["P", 0.7011, 0.4933, 0.7776]]}, "structure_after_r2scan": {"lattice_angstrom": [[9.567, 5.524, 0.0], [-9.567, 5.524, 0.0], [0.0, 0.0, 48.615]], "sites_fractional": [["Ga", 0.9965, 0.4946, 0.5768], ["Ga", 0.1671, 0.8331, 0.5755], ["Ga", 0.0028, 0.9978, 0.5763], ["Ga", 0.1649, 0.3367, 0.5777], ["Ga", 0.3331, 0.6718, 0.5762], ["Ga", 0.3331, 0.1665, 0.5783], ["Ga", 0.5043, 0.5025, 0.5775], ["Ga", 0.6671, 0.8322, 0.5735], ["Ga", 0.4993, 0.0001, 0.5776], ["Ga", 0.6621, 0.3321, 0.5799], ["Ga", 0.8327, 0.6649, 0.5735], ["Ga", 0.8345, 0.1617, 0.5767], ["N", 0.1619, 0.6641, 0.5637], ["N", 0.3336, 0.0011, 0.5639], ["N", 0.1674, 0.1706, 0.565], ["N", 0.3355, 0.5038, 0.5657], ["N", 0.5007, 0.8357, 0.5633], ["N", 0.4946, 0.3329, 0.5643], ["N", 0.6647, 0.6638, 0.5615], ["N", 0.8371, 0.9977, 0.5631], ["N", 0.6677, 0.1652, 0.5656], ["N", 0.8312, 0.4956, 0.5643], ["N", 0.0021, 0.8316, 0.5627], ["N", 0.9978, 0.3297, 0.5635], ["Ga", 0.1654, 0.6661, 0.5234], ["Ga", 0.3339, 0.0009, 0.5236], ["Ga", 0.1675, 0.1679, 0.5242], ["Ga", 0.3342, 0.5004, 0.5243], ["Ga", 0.4998, 0.8341, 0.5233], ["Ga", 0.4992, 0.3333, 0.5242], ["Ga", 0.6657, 0.6655, 0.5223], ["Ga", 0.8345, 0.0003, 0.5231], ["Ga", 0.6668, 0.1668, 0.5245], ["Ga", 0.8326, 0.4982, 0.5239], ["Ga", 0.0006, 0.8334, 0.5228], ["Ga", 0.9998, 0.3327, 0.5235], ["N", 0.0, 0.5, 0.5105], ["N", 0.1667, 0.8333, 0.5105], ["N", 0.0, 0.0, 0.5105], ["N", 0.1667, 0.3333, 0.5105], ["N", 0.3333, 0.6667, 0.5105], ["N", 0.3333, 0.1667, 0.5105], ["N", 0.5, 0.5, 0.5105], ["N", 0.6667, 0.8333, 0.5105], ["N", 0.5, 0.0, 0.5105], ["N", 0.6667, 0.3333, 0.5105], ["N", 0.8333, 0.6667, 0.5105], ["N", 0.8333, 0.1667, 0.5105], ["Ga", 0.0, 0.5, 0.4703], ["Ga", 0.1667, 0.8333, 0.4703], ["Ga", 0.0, 0.0, 0.4703], ["Ga", 0.1667, 0.3333, 0.4703], ["Ga", 0.3333, 0.6667, 0.4703], ["Ga", 0.3333, 0.1667, 0.4703], ["Ga", 0.5, 0.5, 0.4703], ["Ga", 0.6667, 0.8333, 0.4703], ["Ga", 0.5, 0.0, 0.4703], ["Ga", 0.6667, 0.3333, 0.4703], ["Ga", 0.8333, 0.6667, 0.4703], ["Ga", 0.8333, 0.1667, 0.4703], ["N", 0.1667, 0.6667, 0.4571], ["N", 0.3333, 1.0, 0.4571], ["N", 0.1667, 0.1667, 0.4571], ["N", 0.3333, 0.5, 0.4571], ["N", 0.5, 0.8333, 0.4571], ["N", 0.5, 0.3333, 0.4571], ["N", 0.6667, 0.6667, 0.4571], ["N", 0.8333, 1.0, 0.4571], ["N", 0.6667, 0.1667, 0.4571], ["N", 0.8333, 0.5, 0.4571], ["N", 0.0, 0.8333, 0.4571], ["N", 1.0, 0.3333, 0.4571], ["Ga", 0.1667, 0.6667, 0.4169], ["Ga", 0.3333, 1.0, 0.4169], ["Ga", 0.1667, 0.1667, 0.4169], ["Ga", 0.3333, 0.5, 0.4169], ["Ga", 0.5, 0.8333, 0.4169], ["Ga", 0.5, 0.3333, 0.4169], ["Ga", 0.6667, 0.6667, 0.4169], ["Ga", 0.8333, 1.0, 0.4169], ["Ga", 0.6667, 0.1667, 0.4169], ["Ga", 0.8333, 0.5, 0.4169], ["Ga", 0.0, 0.8333, 0.4169], ["Ga", 1.0, 0.3333, 0.4169], ["N", 0.0, 0.5, 0.4037], ["N", 0.1667, 0.8333, 0.4037], ["N", 0.0, 0.0, 0.4037], ["N", 0.1667, 0.3333, 0.4037], ["N", 0.3333, 0.6667, 0.4037], ["N", 0.3333, 0.1667, 0.4037], ["N", 0.5, 0.5, 0.4037], ["N", 0.6667, 0.8333, 0.4037], ["N", 0.5, 0.0, 0.4037], ["N", 0.6667, 0.3333, 0.4037], ["N", 0.8333, 0.6667, 0.4037], ["N", 0.8333, 0.1667, 0.4037], ["Ga", 0.0, 0.5, 0.3634], ["Ga", 0.1667, 0.8333, 0.3634], ["Ga", 0.0, 0.0, 0.3634], ["Ga", 0.1667, 0.3333, 0.3634], ["Ga", 0.3333, 0.6667, 0.3634], ["Ga", 0.3333, 0.1667, 0.3634], ["Ga", 0.5, 0.5, 0.3634], ["Ga", 0.6667, 0.8333, 0.3634], ["Ga", 0.5, 0.0, 0.3634], ["Ga", 0.6667, 0.3333, 0.3634], ["Ga", 0.8333, 0.6667, 0.3634], ["Ga", 0.8333, 0.1667, 0.3634], ["N", 0.1667, 0.6667, 0.3503], ["N", 0.3333, 1.0, 0.3503], ["N", 0.1667, 0.1667, 0.3503], ["N", 0.3333, 0.5, 0.3503], ["N", 0.5, 0.8333, 0.3503], ["N", 0.5, 0.3333, 0.3503], ["N", 0.6667, 0.6667, 0.3503], ["N", 0.8333, 1.0, 0.3503], ["N", 0.6667, 0.1667, 0.3503], ["N", 0.8333, 0.5, 0.3503], ["N", 0.0, 0.8333, 0.3503], ["N", 1.0, 0.3333, 0.3503], ["H", 0.3333, 1.0, 0.3293], ["H", 0.1667, 0.1667, 0.3293], ["H", 0.3333, 0.5, 0.3293], ["H", 0.5, 0.8333, 0.3293], ["H", 0.6667, 0.6667, 0.3293], ["H", 0.6667, 0.1667, 0.3293], ["H", 0.8333, 0.5, 0.3293], ["H", 0.0, 0.8333, 0.3293], ["H", 1.0, 0.3333, 0.3293], ["Ga", 0.9992, 0.4998, 0.0009], ["Ga", 0.1713, 0.8382, 0.9996], ["Ga", 0.0018, 0.0031, 0.0001], ["Ga", 0.1658, 0.3317, 0.0018], ["Ga", 0.3352, 0.6643, 0.9991], ["Ga", 0.3327, 0.1659, 0.0018], ["Ga", 0.4978, 0.5008, 0.9995], ["Ga", 0.6676, 0.8367, 0.9996], ["Ga", 0.4983, 0.9996, 0.0001], ["Ga", 0.6684, 0.334, 0.0005], ["Ga", 0.8334, 0.665, 0.9999], ["Ga", 0.8375, 0.1666, 0.9988], ["N", 0.1689, 0.6682, 0.0117], ["N", 0.3347, 0.0006, 0.0151], ["N", 0.168, 0.1663, 0.0147], ["N", 0.3324, 0.4988, 0.0138], ["N", 0.4983, 0.8328, 0.0129], ["N", 0.5021, 0.336, 0.0125], ["N", 0.6675, 0.6681, 0.012], ["N", 0.8338, 0.0001, 0.0136], ["N", 0.6695, 0.1663, 0.0119], ["N", 0.8335, 0.5008, 0.0146], ["N", 0.0004, 0.8336, 0.0118], ["N", 0.9993, 0.335, 0.0138], ["Ga", 0.1675, 0.6672, 0.0526], ["Ga", 0.3336, 0.9999, 0.054], ["Ga", 0.1668, 0.1664, 0.0539], ["Ga", 0.3332, 0.5, 0.0535], ["Ga", 0.4995, 0.8333, 0.0529], ["Ga", 0.5004, 0.334, 0.053], ["Ga", 0.667, 0.6672, 0.0527], ["Ga", 0.8334, 0.0002, 0.0532], ["Ga", 0.6674, 0.1664, 0.0527], ["Ga", 0.8334, 0.5002, 0.0538], ["Ga", 0.0002, 0.8337, 0.0527], ["Ga", 0.9994, 0.3333, 0.0534], ["N", 0.0, 0.5, 0.0666], ["N", 0.1667, 0.8333, 0.0666], ["N", 0.0, 0.0, 0.0666], ["N", 0.1667, 0.3333, 0.0666], ["N", 0.3333, 0.6667, 0.0666], ["N", 0.3333, 0.1667, 0.0666], ["N", 0.5, 0.5, 0.0666], ["N", 0.6667, 0.8333, 0.0666], ["N", 0.5, 0.0, 0.0666], ["N", 0.6667, 0.3333, 0.0666], ["N", 0.8333, 0.6667, 0.0666], ["N", 0.8333, 0.1667, 0.0666], ["Ga", 0.0, 0.5, 0.1068], ["Ga", 0.1667, 0.8333, 0.1068], ["Ga", 0.0, 0.0, 0.1068], ["Ga", 0.1667, 0.3333, 0.1068], ["Ga", 0.3333, 0.6667, 0.1068], ["Ga", 0.3333, 0.1667, 0.1068], ["Ga", 0.5, 0.5, 0.1068], ["Ga", 0.6667, 0.8333, 0.1068], ["Ga", 0.5, 0.0, 0.1068], ["Ga", 0.6667, 0.3333, 0.1068], ["Ga", 0.8333, 0.6667, 0.1068], ["Ga", 0.8333, 0.1667, 0.1068], ["N", 0.1667, 0.6667, 0.12], ["N", 0.3333, 1.0, 0.12], ["N", 0.1667, 0.1667, 0.12], ["N", 0.3333, 0.5, 0.12], ["N", 0.5, 0.8333, 0.12], ["N", 0.5, 0.3333, 0.12], ["N", 0.6667, 0.6667, 0.12], ["N", 0.8333, 1.0, 0.12], ["N", 0.6667, 0.1667, 0.12], ["N", 0.8333, 0.5, 0.12], ["N", 0.0, 0.8333, 0.12], ["N", 1.0, 0.3333, 0.12], ["Ga", 0.1667, 0.6667, 0.1603], ["Ga", 0.3333, 1.0, 0.1603], ["Ga", 0.1667, 0.1667, 0.1603], ["Ga", 0.3333, 0.5, 0.1603], ["Ga", 0.5, 0.8333, 0.1603], ["Ga", 0.5, 0.3333, 0.1603], ["Ga", 0.6667, 0.6667, 0.1603], ["Ga", 0.8333, 1.0, 0.1603], ["Ga", 0.6667, 0.1667, 0.1603], ["Ga", 0.8333, 0.5, 0.1603], ["Ga", 0.0, 0.8333, 0.1603], ["Ga", 1.0, 0.3333, 0.1603], ["N", 0.0, 0.5, 0.1734], ["N", 0.1667, 0.8333, 0.1734], ["N", 0.0, 0.0, 0.1734], ["N", 0.1667, 0.3333, 0.1734], ["N", 0.3333, 0.6667, 0.1734], ["N", 0.3333, 0.1667, 0.1734], ["N", 0.5, 0.5, 0.1734], ["N", 0.6667, 0.8333, 0.1734], ["N", 0.5, 0.0, 0.1734], ["N", 0.6667, 0.3333, 0.1734], ["N", 0.8333, 0.6667, 0.1734], ["N", 0.8333, 0.1667, 0.1734], ["Ga", 0.0, 0.5, 0.2137], ["Ga", 0.1667, 0.8333, 0.2137], ["Ga", 0.0, 0.0, 0.2137], ["Ga", 0.1667, 0.3333, 0.2137], ["Ga", 0.3333, 0.6667, 0.2137], ["Ga", 0.3333, 0.1667, 0.2137], ["Ga", 0.5, 0.5, 0.2137], ["Ga", 0.6667, 0.8333, 0.2137], ["Ga", 0.5, 0.0, 0.2137], ["Ga", 0.6667, 0.3333, 0.2137], ["Ga", 0.8333, 0.6667, 0.2137], ["Ga", 0.8333, 0.1667, 0.2137], ["N", 0.1667, 0.6667, 0.2269], ["N", 0.3333, 1.0, 0.2269], ["N", 0.1667, 0.1667, 0.2269], ["N", 0.3333, 0.5, 0.2269], ["N", 0.5, 0.8333, 0.2269], ["N", 0.5, 0.3333, 0.2269], ["N", 0.6667, 0.6667, 0.2269], ["N", 0.8333, 1.0, 0.2269], ["N", 0.6667, 0.1667, 0.2269], ["N", 0.8333, 0.5, 0.2269], ["N", 0.0, 0.8333, 0.2269], ["N", 1.0, 0.3333, 0.2269], ["H", 0.3333, 1.0, 0.2478], ["H", 0.1667, 0.1667, 0.2478], ["H", 0.3333, 0.5, 0.2478], ["H", 0.5, 0.8333, 0.2478], ["H", 0.6667, 0.6667, 0.2478], ["H", 0.6667, 0.1667, 0.2478], ["H", 0.8333, 0.5, 0.2478], ["H", 0.0, 0.8333, 0.2478], ["H", 1.0, 0.3333, 0.2478], ["O", 0.7155, 0.1059, 0.6533], ["O", 0.757, 0.6668, 0.7738], ["O", 0.7092, 0.1751, 0.7541], ["P", 0.6887, 0.6895, 0.622], ["O", 0.7019, 0.3639, 0.9627], ["O", 0.0225, 0.4669, 0.8343], ["O", 0.163, 0.1381, 0.7934], ["P", 0.6626, 0.8468, 0.932], ["O", 0.9931, 0.4648, 0.6145], ["P", 0.864, 0.1327, 0.6442], ["O", 0.301, 0.1317, 0.6168], ["O", 0.2053, 0.8781, 0.9625], ["P", 0.4115, 0.5738, 0.9436], ["P", 0.2742, 0.2986, 0.6959], ["O", 0.8788, 0.1722, 0.9617], ["O", 0.2614, 0.4269, 0.6985], ["O", 0.3472, 0.0292, 0.9219], ["P", 0.8567, 0.3869, 0.9012], ["O", 0.8925, 0.8866, 0.744], ["P", 0.2452, 0.7075, 0.87], ["O", 0.6172, 0.3229, 0.6146], ["O", 0.2808, 0.7958, 0.8409], ["O", 0.8685, 0.3767, 0.7255], ["P", 0.2286, 0.6854, 0.7483], ["O", 0.9707, 0.247, 0.8605], ["P", 0.9065, 0.7829, 0.7611], ["O", 0.4827, 0.2248, 0.8786], ["O", 0.002, 0.4164, 0.9052], ["O", 0.9018, 0.0423, 0.6602], ["O", 0.4696, 0.0159, 0.9632], ["O", 0.1422, 0.6857, 0.7182], ["Y", 0.5239, 0.0454, 0.8985], ["O", 0.6705, 0.8092, 0.611], ["P", 0.3733, 0.9609, 0.8377], ["O", 0.3366, 0.2885, 0.669], ["O", 0.2502, 0.225, 0.8706], ["O", 0.3717, 0.99, 0.8076], ["O", 0.5513, 0.5477, 0.6166], ["O", 0.3982, 0.3255, 0.719], ["O", 0.5111, 0.134, 0.6677], ["O", 0.8141, 0.6828, 0.6105], ["O", 0.8344, 0.4931, 0.9207], ["O", 0.7912, 0.8502, 0.9234], ["O", 0.6492, 0.864, 0.9636], ["O", 0.4157, 0.2701, 0.8308], ["O", 0.9023, 0.608, 0.8305], ["Y", 0.9315, 0.3636, 0.7709], ["P", 0.4466, 0.4178, 0.821], ["O", 0.8586, 0.1189, 0.613], ["O", 0.5953, 0.4775, 0.8051], ["O", 0.7278, 0.7224, 0.6522], ["Y", 0.3063, 0.6379, 0.6888], ["O", 0.1581, 0.3683, 0.6154], ["P", 0.7265, 0.25, 0.7278], ["O", 0.5294, 0.6914, 0.926], ["O", 0.1448, 0.167, 0.7048], ["O", 0.0419, 0.9714, 0.6123], ["O", 0.1406, 0.9143, 0.7268], ["O", 0.337, 0.6637, 0.7339], ["O", 0.0787, 0.6586, 0.8697], ["O", 0.9671, 0.4997, 0.9631], ["P", 0.6636, 0.1897, 0.6722], ["P", 0.0138, 0.1726, 0.9519], ["O", 0.3313, 0.1431, 0.9646], ["O", 0.3218, 0.8133, 0.8915], ["P", 0.359, 0.1918, 0.8617], ["O", 0.5117, 0.6886, 0.6766], ["O", 0.7458, 0.7866, 0.6999], ["O", 0.3413, 0.637, 0.9616], ["O", 0.3321, 0.8251, 0.6583], ["P", 0.9909, 0.3079, 0.8328], ["O", 0.968, 0.2908, 0.6511], ["Y", 0.2351, 0.9894, 0.776], ["O", 0.0095, 0.0393, 0.9632], ["O", 0.012, 0.8342, 0.7836], ["O", 0.2017, 0.8675, 0.6173], ["O", 0.6213, 0.9418, 0.9173], ["O", 0.4657, 0.9701, 0.6155], ["O", 0.1505, 0.9887, 0.6586], ["O", 0.4799, 0.5107, 0.9621], ["O", 0.5096, 0.0137, 0.8519], ["P", 0.9585, 0.5513, 0.8505], ["O", 0.4149, 0.1853, 0.7583], ["O", 0.1361, 0.3229, 0.8218], ["O", 0.7743, 0.4442, 0.7785], ["O", 0.9855, 0.7502, 0.6911], ["O", 0.2784, 0.8254, 0.7608], ["P", 0.3381, 0.8432, 0.6282], ["O", 0.4513, 0.5155, 0.8412], ["P", 0.179, 0.2803, 0.7935], ["Y", 0.9766, 0.9517, 0.6958], ["O", 0.3136, 0.4706, 0.923], ["O", 0.1168, 0.5665, 0.7644], ["O", 0.6927, 0.1479, 0.702], ["O", 0.7343, 0.2447, 0.9036], ["O", 0.6059, 0.2927, 0.7224], ["O", 0.1409, 0.3035, 0.965], ["P", 0.1717, 0.0009, 0.6287], ["O", 0.8313, 0.6284, 0.962], ["O", 0.1114, 0.3149, 0.7706], ["O", 0.7461, 0.344, 0.6679], ["O", 0.6092, 0.5268, 0.6838], ["O", 0.3088, 0.7115, 0.6123], ["P", 0.4899, 0.3031, 0.7392], ["O", 0.8869, 0.2442, 0.8099], ["O", 0.8457, 0.4443, 0.8711], ["O", 0.2876, 0.0304, 0.8518], ["O", 0.5724, 0.4493, 0.7543], ["O", 0.9384, 0.6832, 0.7414], ["O", 0.2513, 0.5766, 0.8681], ["P", 0.3353, 0.0153, 0.9524], ["Y", 0.5471, 0.3492, 0.6531], ["P", 0.0551, 0.7624, 0.718], ["O", 0.3461, 0.3893, 0.795], ["P", 0.0781, 0.4218, 0.6331], ["O", 0.0321, 0.1837, 0.9213], ["Y", 0.1587, 0.3506, 0.8926], ["P", 0.6407, 0.6759, 0.6815], ["O", 0.1634, 0.5275, 0.6539], ["P", 0.834, 0.4969, 0.9531], ["P", 0.6835, 0.5059, 0.7789]]}, "definitions": "The barrier for holes is the channel's valence edge less the insulator's, and that for electrons is the insulator's conduction edge less the channel's. By our own rule, the glass's valence edge passes over one filled level for every 20 anions, which in oxides usually puts it 0.2 to 0.7 eV under the highest, and with nitrogen can put it further. Its conduction edge passes over up to as many empty levels that are spread over fewer than ten atoms.", "run_times": ["r²SCAN and HSE06 on the channel's crystal (4 atoms): 11 s on 16 vCPUs (Intel Xeon).", "melt, quench and vibrations of the glass with PET-MAD, 6 runs (112 atoms): 2,803 to 3,543 s each on 4 vCPUs (AMD EPYC).", "r²SCAN relaxation of the glass in the DFT code, 6 runs (112 atoms): 217 to 678 s each on 16 vCPUs (AMD EPYC).", "levels of the glass in the DFT code, once with HSE06 and twice with dielectric-dependent PBE0, 6 runs (112 atoms): 293 to 518 s each on 16 vCPUs (AMD EPYC, Intel Xeon).", "melt and quench of the insulator on the channel with PET-MAD, 10 runs (289 atoms): 969 to 1,765 s each on 16 vCPUs (AMD EPYC, Intel Xeon).", "r²SCAN relaxation of the stack in the DFT code, 10 runs (379 atoms): 657 to 1,881 s each on 16 vCPUs (Intel Xeon)."]}